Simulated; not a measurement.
{"material": "amorphous SiO₂/largely crystalline HfO₂ with an oxide layer of 75% Li and 25% Dy", "family": "dipole layers between amorphous silica and largely crystalline hafnia", "design": {"dopant": "Li", "codopant": "Dy", "share": 25}, "added_cations_1e14_per_cm2": {"Dy": 1.81, "Li": 5.44}, "method": "Learned potentials made this structure. NEP89 quenched the two films, and PET-MAD relaxed them, and then, with every mass set to 25 u, melted the middle of the stack at 5000 K, held it at 3200 K for 4.5 ps, cooled it to 1400 K in 9 ps and then to 100 K, and relaxed it. r²SCAN in our DFT code at 500 eV (PAW, Γ point, dipole correction) then relaxed it for up to 12 steps, towards 0.12 eV/Å. Atoms tagged 0 stayed where the potentials put them, and those tagged 2 moved as one body. The undoped stacks' and crystalline oxides' values were calculated beforehand in our DFT code, with the same PAW files. A threshold shift is the vacuum step of a blank, which is the same stack with a layer of HfO₂, less this stack's. The learned potential is poor for open 4f shells, so it melted Y in place of Dy, and only the DFT relaxation tells the two apart. There Dy is trivalent, with its 4f electrons held in the core, so their levels are left out of the gap.", "check_against_measurements": "This method missed its check: for six elements, differences between mean shifts were 0.32 V off, where 0.25 was allowed and predicting no change gives 0.44. That supports a large change's direction, and not its size. The other quantities are unchecked. Measured with Dy alone, in other stacks: about −0.25 V from a 1 nm cap, of which an unknown share reached the interface (Van Elshocht et al., Journal of Vacuum Science and Technology B 27, 209, 2009). No measured shift was compared for Li.", "limits": "There is no silicon channel, gate metal or fixed charge, and the layer was put at the interface by hand. The potentials have no explicit long-range electrostatics. PET-MAD's energies favour large dipoles more than r²SCAN's do, so it probably exaggerates differences between layers. The slab's free faces can set its gap. The melt's height is fixed by an assumed volume for each oxide, which the added thickness mostly repeats.", "note": "This is one small glass. Its step scatters from glass to glass by 0.6 to 1.2 V, depending on the layer, so only the mean of many is a prediction. A state's shares are as our DFT code divides it among the atoms, and another division would give other shares.", "caution": "Some of these results are doubtful; see the notes after them.", "zero_of_the_shifts": "The blank only adds HfO₂ to HfO₂, which should shift nothing, yet its vacuum step lies 0.26 ± 0.05 V from that of the stack with no layer, for an unknown cause. So the zero of these shifts is unsure by about that much, and those from the blank were mostly more negative than the measured ones.", "threshold_shift_of_all_cells_V": {"mean": -0.707, "standard_error": 0.075, "cells": 128, "mean_from_the_stack_with_no_layer": -0.443}, "r2SCAN": {"vacuum_step_hafnia_less_silica_eV": -1.711, "slab_gap_eV": 3.811, "highest_filled_state_shares": {"O": 0.93, "Si": 0.03, "Hf": 0.01, "Li": 0.01, "Dy": 0.02}, "lowest_empty_state_shares": {"O": 0.4, "Si": 0.0, "Hf": 0.6, "Li": 0.0, "Dy": 0.0}, "threshold_shift_V": -0.185, "largest_force_left_eV_per_angstrom": 0.091, "dopants": {"Dy": {"effective_coordination_number": 4.2, "oxygen_bond_angstrom": 2.172, "share_of_its_oxygens_on_Si": 1.0, "share_of_its_oxygens_on_Hf": 0.1}, "Li": {"effective_coordination_number": 2.93, "oxygen_bond_angstrom": 1.96, "share_of_its_oxygens_on_Si": 0.81, "share_of_its_oxygens_on_Hf": 0.31}}, "Si_O_Si_bridges": 39, "oxygens_on_one_Si": 18, "O_O_bonds": 0}, "structure_from_the_learned_potentials": {"cell_angstrom": [10.5, 10.5, 28.0], "elements": "O O O O Si Si O Si Si Si Si O O Si O O O O Si O O O Si O O O Si Si O Si Si Si Si O O O O Si O O O Si O Si O O O O Si O O O O O O Si Si O Si O O O O O Si O O O O Si O O Hf O O O O O O O O O O O O O O Hf O Hf O Hf O O Hf O O O O O Hf Hf O Hf O O O O O Hf O Hf Hf Hf O Hf O Hf O Hf O O O O O O Hf Hf Hf O Hf O O O Hf Hf Hf O O O O Hf Hf O Li O O O Li Dy Dy O O Li O Li Li Li", "tags": "11100110101111110100100100100100010101110111101110000011010011101010010111211112112221122211221212112121222222211222121212121112221211212112111211111111111111", "positions_angstrom": [[0.52, 6.129, 11.557], [6.395, 1.754, 14.666], [10.071, 4.434, 9.867], [1.158, 9.436, 7.311], [10.282, 9.322, 8.117], [7.678, 9.208, 12.33], [3.017, 10.44, 10.684], [3.871, 9.848, 6.625], [10.484, 9.793, 11.167], [7.702, 5.45, 6.577], [4.078, 0.078, 9.481], [4.686, 7.11, 10.897], [0.429, 3.635, 12.47], [3.631, 5.741, 14.513], [0.542, 0.862, 11.089], [5.543, 0.952, 16.915], [6.388, 6.367, 6.378], [6.929, 2.697, 12.432], [8.786, 3.986, 8.97], [4.925, 8.612, 6.455], [6.828, 0.063, 12.728], [4.45, 1.598, 8.947], [5.206, 7.167, 7.138], [2.944, 0.701, 17.249], [5.641, 7.363, 8.703], [8.546, 9.056, 5.537], [5.429, 0.594, 15.3], [4.771, 2.083, 7.434], [7.656, 3.997, 5.842], [10.219, 4.752, 11.588], [1.164, 9.407, 5.699], [3.706, 4.853, 8.034], [9.131, 0.048, 5.94], [4.886, 4.904, 9.193], [3.899, 6.18, 7.098], [5.99, 4.828, 11.559], [9.299, 10.493, 7.57], [8.705, 7.628, 14.998], [8.106, 8.432, 13.692], [3.638, 4.154, 14.109], [9.624, 7.906, 7.657], [7.426, 1.432, 13.415], [8.943, 9.866, 11.583], [4.7, 5.509, 10.696], [5.355, 9.709, 9.966], [0.422, 7.996, 5.291], [7.729, 3.411, 10.076], [6.962, 8.244, 11.212], [5.702, 8.135, 10.159], [3.931, 3.467, 7.202], [6.352, 2.299, 7.301], [4.395, 0.877, 6.39], [0.125, 0.099, 5.234], [2.744, 9.601, 5.441], [8.175, 0.843, 17.077], [7.387, 3.994, 11.526], [9.46, 7.758, 6.021], [2.839, 2.366, 11.343], [7.792, 2.586, 6.648], [8.871, 6.288, 5.801], [10.169, 7.075, 14.687], [1.98, 0.721, 13.134], [0.882, 8.979, 12.155], [8.246, 1.367, 5.658], [2.364, 0.649, 14.703], [8.867, 2.793, 7.859], [8.626, 4.852, 12.07], [2.251, 5.004, 8.732], [7.91, 5.144, 8.182], [2.118, 0.973, 11.552], [3.472, 9.816, 8.213], [0.057, 9.221, 9.663], [1.751, 2.343, 17.333], [3.469, 6.82, 13.359], [1.382, 9.495, 22.764], [0.387, 0.637, 17.032], [0.22, 2.566, 18.652], [5.559, 2.418, 19.002], [4.872, 6.016, 15.51], [6.624, 5.996, 22.766], [3.186, 7.815, 17.173], [2.128, 5.879, 15.234], [1.696, 7.744, 20.947], [9.439, 9.5, 22.714], [9.436, 6.004, 22.721], [0.239, 4.896, 17.257], [8.052, 4.159, 17.097], [5.477, 0.747, 22.335], [4.226, 4.254, 20.753], [8.068, 6.0, 21.244], [6.262, 7.654, 17.341], [4.56, 7.689, 18.62], [4.226, 0.747, 20.748], [6.952, 4.249, 20.951], [6.404, 5.712, 16.664], [6.951, 0.748, 20.95], [2.993, 5.969, 19.064], [4.182, 6.007, 22.712], [5.488, 5.79, 18.611], [8.686, 8.521, 16.453], [5.48, 4.248, 22.338], [4.334, 0.714, 18.701], [6.95, 7.748, 20.953], [4.312, 4.126, 18.608], [1.699, 0.747, 20.946], [9.478, 0.748, 20.76], [9.438, 2.498, 22.715], [6.625, 9.498, 22.766], [1.697, 4.251, 20.941], [2.814, 9.496, 21.23], [4.183, 9.499, 22.703], [9.631, 0.754, 18.6], [1.76, 9.418, 17.413], [0.234, 0.746, 22.341], [9.478, 4.251, 20.761], [5.476, 7.748, 22.339], [8.933, 1.434, 13.863], [0.234, 4.247, 22.342], [6.108, 9.656, 15.342], [0.232, 7.745, 22.345], [0.278, 9.544, 18.929], [1.38, 5.993, 22.765], [8.239, 9.495, 18.992], [1.381, 2.5, 22.758], [5.544, 9.571, 18.705], [2.991, 2.424, 19.112], [6.913, 2.492, 17.515], [2.817, 5.998, 21.233], [8.066, 9.498, 21.242], [4.184, 2.499, 22.702], [9.434, 4.233, 18.589], [6.625, 2.498, 22.762], [2.817, 4.098, 17.212], [4.011, 0.819, 14.598], [8.068, 2.498, 21.241], [9.52, 7.939, 18.584], [2.816, 2.5, 21.228], [3.04, 9.493, 19.123], [8.249, 2.489, 19.11], [9.479, 7.745, 20.76], [8.685, 6.104, 19.032], [1.956, 6.022, 17.211], [6.944, 9.531, 17.184], [4.226, 7.747, 20.75], [9.599, 5.344, 15.653], [3.499, 4.789, 11.412], [1.893, 9.738, 15.326], [0.637, 7.572, 17.469], [0.985, 6.038, 9.537], [1.367, 7.289, 13.293], [4.456, 3.19, 12.501], [5.525, 3.841, 16.919], [1.737, 2.068, 15.265], [2.27, 3.898, 10.341], [7.858, 6.29, 15.378], [10.346, 1.903, 12.758], [1.73, 3.629, 14.015], [9.567, 0.763, 15.551]]}, "structure_after_r2SCAN": {"cell_angstrom": [10.5, 10.5, 28.0], "elements": "O O O O Si Si O Si Si Si Si O O Si O O O O Si O O O Si O O O Si Si O Si Si Si Si O O O O Si O O O Si O Si O O O O Si O O O O O O Si Si O Si O O O O O Si O O O O Si O O Hf O O O O O O O O O O O O O O Hf O Hf O Hf O O Hf O O O O O Hf Hf O Hf O O O O O Hf O Hf Hf Hf O Hf O Hf O Hf O O O O O O Hf Hf Hf O Hf O O O Hf Hf Hf O O O O Hf Hf O Li O O O Li Dy Dy O O Li O Li Li Li", "tags": "11100110101111110100100100100100010101110111101110000011010011101010010111211112112221122211221212112121222222211222121212121112221211212112111211111111111111", "positions_angstrom": [[0.34, 6.135, 11.64], [5.946, 1.732, 14.498], [10.046, 4.421, 9.9], [1.158, 9.436, 7.311], [10.282, 9.322, 8.117], [7.516, 9.234, 12.274], [2.907, 10.514, 10.67], [3.871, 9.848, 6.625], [10.339, 9.829, 11.124], [7.702, 5.45, 6.577], [4.013, 0.1, 9.495], [4.575, 7.126, 10.868], [0.248, 3.585, 12.487], [3.264, 5.764, 14.452], [0.386, 0.888, 10.931], [5.043, 0.964, 16.81], [6.388, 6.367, 6.378], [6.733, 2.7, 12.361], [8.786, 3.986, 8.97], [4.925, 8.612, 6.455], [6.604, 0.058, 12.612], [4.45, 1.598, 8.947], [5.206, 7.167, 7.138], [2.424, 0.708, 17.167], [5.641, 7.363, 8.703], [8.546, 9.056, 5.537], [4.99, 0.588, 15.195], [4.771, 2.083, 7.434], [7.656, 3.997, 5.842], [10.086, 4.731, 11.616], [1.164, 9.407, 5.699], [3.706, 4.853, 8.034], [9.131, 0.048, 5.94], [4.871, 4.905, 9.196], [3.899, 6.18, 7.098], [5.888, 4.862, 11.558], [9.299, 10.493, 7.57], [8.321, 7.645, 14.999], [7.857, 8.5, 13.681], [3.347, 4.176, 14.072], [9.624, 7.906, 7.657], [7.118, 1.424, 13.35], [8.801, 9.912, 11.571], [4.617, 5.525, 10.68], [5.258, 9.709, 10.014], [0.422, 7.996, 5.291], [7.679, 3.425, 10.051], [6.895, 8.21, 11.168], [5.617, 8.135, 10.146], [3.931, 3.467, 7.202], [6.352, 2.299, 7.301], [4.395, 0.877, 6.39], [0.125, 0.099, 5.234], [2.744, 9.601, 5.441], [7.657, 0.857, 17.008], [7.259, 3.992, 11.484], [9.46, 7.758, 6.021], [2.685, 2.402, 11.35], [7.792, 2.586, 6.648], [8.871, 6.288, 5.801], [9.786, 7.052, 14.757], [1.578, 0.831, 13.07], [0.727, 9.052, 12.147], [8.246, 1.367, 5.658], [1.909, 0.669, 14.646], [8.867, 2.793, 7.859], [8.489, 4.833, 12.073], [2.251, 5.004, 8.732], [7.91, 5.144, 8.182], [1.925, 1.021, 11.498], [3.472, 9.816, 8.213], [-0.029, 9.168, 9.669], [1.217, 2.356, 17.274], [3.097, 6.85, 13.312], [0.793, 9.507, 22.683], [-0.127, 0.655, 16.982], [-0.336, 2.584, 18.58], [5.0, 2.418, 18.928], [4.463, 6.083, 15.484], [6.035, 6.009, 22.686], [2.666, 7.83, 17.083], [1.747, 5.859, 15.162], [1.107, 7.757, 20.866], [8.85, 9.512, 22.633], [8.847, 6.016, 22.64], [-0.283, 4.901, 17.18], [7.545, 4.14, 17.0], [4.888, 0.759, 22.254], [3.638, 4.266, 20.673], [7.48, 6.012, 21.164], [5.776, 7.666, 17.326], [4.014, 7.697, 18.544], [3.637, 0.759, 20.668], [6.363, 4.261, 20.87], [5.959, 5.735, 16.651], [6.362, 0.76, 20.87], [2.437, 5.983, 18.976], [3.593, 6.019, 22.631], [4.943, 5.809, 18.561], [8.224, 8.551, 16.44], [4.891, 4.261, 22.258], [3.788, 0.728, 18.618], [6.361, 7.761, 20.872], [3.774, 4.139, 18.531], [1.11, 0.759, 20.866], [8.89, 0.76, 20.68], [8.849, 2.51, 22.635], [6.036, 9.511, 22.686], [1.108, 4.263, 20.86], [2.225, 9.508, 21.15], [3.594, 9.512, 22.623], [9.082, 0.778, 18.531], [1.216, 9.428, 17.349], [-0.355, 0.759, 22.261], [8.889, 4.263, 20.681], [4.887, 7.76, 22.258], [8.597, 1.432, 13.884], [-0.354, 4.26, 22.262], [5.686, 9.658, 15.249], [-0.357, 7.758, 22.264], [-0.287, 9.572, 18.853], [0.792, 6.005, 22.684], [7.677, 9.515, 18.935], [0.792, 2.512, 22.677], [4.981, 9.587, 18.612], [2.429, 2.428, 19.034], [6.374, 2.501, 17.45], [2.228, 6.01, 21.153], [7.478, 9.511, 21.162], [3.595, 2.511, 22.622], [8.895, 4.248, 18.502], [6.036, 2.51, 22.682], [2.291, 4.106, 17.143], [3.554, 0.791, 14.551], [7.48, 2.51, 21.16], [8.972, 7.957, 18.516], [2.227, 2.512, 21.148], [2.47, 9.508, 19.043], [7.688, 2.514, 19.041], [8.89, 7.757, 20.68], [8.111, 6.114, 18.93], [1.435, 6.029, 17.114], [6.42, 9.538, 17.133], [3.637, 7.759, 20.67], [9.127, 5.325, 15.556], [3.4, 4.807, 11.373], [1.374, 9.762, 15.242], [0.131, 7.563, 17.486], [1.002, 6.058, 9.62], [1.016, 7.371, 13.355], [4.283, 3.234, 12.505], [5.015, 3.877, 16.872], [1.281, 2.079, 15.22], [2.19, 3.887, 10.29], [7.413, 6.34, 15.351], [10.135, 1.852, 12.812], [1.459, 3.621, 13.987], [9.095, 0.707, 15.532]]}, "notes_on_the_results": {"known_limit": "Where our DFT code holds a lanthanide's 4f shell in the core, it uses pslibrary's PAW files with an added f projector. That projector was set by agreement with VASP, so a repeat in VASP isn't wholly independent. "}, "run_times": ["melt and quench of 2 cells with the learned potential PET-MAD, 64 runs (158 atoms): 2,567 to 4,824 s each on 4 vCPUs (AMD EPYC, Intel Xeon).", "r²SCAN relaxation in our DFT code, 128 runs (158 atoms): 110 to 700 s each on 16 vCPUs (AMD EPYC, Intel Xeon).", "HSE06 single point in our DFT code, 4 runs (158 atoms): 462 to 659 s each on 16 vCPUs (AMD EPYC)."]}